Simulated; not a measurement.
{"formula": "BaLaCuTe3", "space_group": "Pnma", "property": "dielectric response", "method": {"name": "r²SCAN perturbation theory for the field, and r²SCAN+rVV10 finite displacements for the vibrations, at 0 K", "program": "dft", "known_error": "In our tests against measurements, in r²SCAN, electronic permittivities over 5, in transition metals' compounds, were typically 16% too high (12 crystals), and static ones under 20 in those compounds were 13% off (10, mostly measured at room temperature)."}, "notes": ["In our tests on crystals that have gaps under 1.5 eV and no Pb or Bi, the electronic permittivity was up to 40% off.", "Our six compounds of Cu had electronic permittivities 15 to 38% too high.", "The indices and the reflectance, at normal incidence, hold well below the gap and above the vibrations, and the polarisability is by Clausius and Mossotti's relation. A single permittivity is a mean over directions, and the single index and the reflectance follow from the mean electronic permittivity. The principal indices are listed lowest first, and the birefringence is their spread.", "Tensors have x along a and y in the plane of a and b, and a Born tensor is that of the atom at its site's listed position, with a row for each direction of the field. An element's sites are numbered in the structure's order.", "The listed frequencies are harmonic, at Γ and transverse, with each degenerate set given once. Stability away from Γ wasn't calculated.", "The values leave out spin–orbit coupling.", "The remaining notes are on the crystal's structure and ground state.", "r²SCAN+rVV10 puts Cu's and Ag's filled d levels too high, so such a compound's gap is typically 0.6 to 1.1 eV too narrow, and can close.", "With spin–orbit coupling a gap in r²SCAN+rVV10 is usually too narrow, so it needn't be nearer the real one than the gap without."], "caution": "Some of these results are doubtful; see the notes after them.", "structure": {"cell": {"a": 11.927, "b": 4.52, "c": 14.762}, "sites": [["Ba", "4c", 0.2247, 0.25, 0.0031], ["La", "4c", 0.4854, 0.25, 0.7601], ["Cu", "4c", 0.2602, 0.25, 0.2835], ["Te", "4c", 0.0912, 0.25, 0.3987], ["Te", "4c", 0.2402, 0.25, 0.6806], ["Te", "4c", 0.4447, 0.25, 0.3844]], "relaxed_in": "r²SCAN+rVV10", "starting_structure": "a measured one from the Crystallography Open Database"}, "values": {"static_permittivity": 14.5, "electronic_permittivity": 7.75, "ionic_permittivity": 6.73, "refractive_index": 2.78, "principal_refractive_indices": [2.67, 2.836, 2.844], "birefringence": 0.174, "reflectance_below_the_gap": 0.222, "electronic_polarisability_Å3_per_formula_unit": 32.9, "static_permittivity_tensor": [[15.9, 0, 0], [0, 14.5, 0], [0, 0, 13.1]], "electronic_permittivity_tensor": [[8.09, 0, 0], [0, 8.04, 0], [0, 0, 7.13]], "born_charges_e": [{"site": "Ba", "mean": 2.91, "tensor": [[2.52, 0, -0.02], [0, 2.72, 0], [-0.14, 0, 3.48]]}, {"site": "La", "mean": 3.89, "tensor": [[4.84, 0, -0.66], [0, 4.36, 0], [-0.41, 0, 2.47]]}, {"site": "Cu", "mean": 0.55, "tensor": [[0.47, 0, 0.04], [0, 0.71, 0], [0.03, 0, 0.46]]}, {"site": "Te1", "mean": -2.39, "tensor": [[-2.15, 0, -0.68], [0, -2.89, 0], [-0.46, 0, -2.13]]}, {"site": "Te2", "mean": -2.46, "tensor": [[-3.32, 0, 0.05], [0, -2.08, 0], [0.09, 0, -1.97]]}, {"site": "Te3", "mean": -2.5, "tensor": [[-2.37, 0, 0.44], [0, -2.82, 0], [0.16, 0, -2.31]]}], "infrared_active_frequencies_cm-1": [34, 46, 50, 55, 62, 63, 70, 80, 83, 86, 88, 99, 105, 107, 114, 117, 121, 121, 126, 130, 133, 134, 138, 146, 147, 151, 155], "permittivity_that_each_adds": [0.14, 0.06, 0.04, 0.09, 0.59, 0.14, 0.43, 0.05, 0.02, 0.4, 0.62, 0.04, 0.19, 0.1, 0.0, 0.01, 1.91, 0.14, 0.54, 0.11, 0.05, 0.0, 0.0, 0.12, 0.24, 0.59, 0.11], "other_optical_frequencies_cm-1": [20, 29, 37, 40, 42, 45, 46, 50, 51, 51, 53, 56, 64, 66, 71, 72, 74, 78, 86, 94, 100, 101, 105, 109, 110, 113, 113, 115, 117, 117, 117, 121, 121, 122, 127, 133, 138, 141, 145, 150, 153, 162], "highest_polar_longitudinal_frequency_cm-1": 177}, "ground_state": {"method": "r²SCAN+rVV10", "program": "dft", "energy_above_hull_meV_per_atom": 0, "magnetic_order": "none"}, "notes_on_the_results": {"notes": ["The least direct gap is only 1.00 eV in r²SCAN+rVV10, whose gaps are usually too narrow, so the electronic permittivity and the figures that grow with it may be too large. In our tests r²SCAN's ε∞ was 7% above measurement in GaAs, but 29% in Cu₂O, whose band edge has d states.", "Of the 6.73 that the ions add to the mean permittivity, 1.91 comes from the vibration at 121 cm⁻¹ (kinetic energy 48% Te and 41% La), 0.62 from that at 88 cm⁻¹ (49% Ba, 39% Te and 12% La) and 0.59 from that at 62 cm⁻¹ (55% Te, 23% Cu and 22% La). The lowest vibration that adds 0.1 or more is at 34 cm⁻¹ (46% Te, 31% La and 20% Ba), and adds 0.14. The polar vibrations' mean frequency, weighted by what each adds and taken over inverse squares, is 88 cm⁻¹.", "The lowest optical vibration's kinetic energy is 46% Te, 30% Ba and 21% La, and the highest one's 44% La, 42% Te and 14% Cu.", "The structure's symmetry forbids piezoelectricity.", "The remaining notes are on the crystal's structure and ground state.", "The ground state's band edges weren't searched for again with spin–orbit coupling, so its gap with that may be too wide."]}, "run_times": {"this_property": ["r²SCAN+rVV10 finite-difference Γ-point phonons with their ground state (24 atoms, 40 k-points): 8.2 min on 16 vCPUs (AMD EPYC).", "r²SCAN DFPT permittivity and Born charges with their ground state (24 atoms, 40 k-points, further k-points of its own for the field's response): 3.2 min on 16 vCPUs (AMD EPYC).", "Together these used 3.0 vCPU-hours."]}}